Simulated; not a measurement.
{"formula": "NiS", "space_group": "P6_3/mmc", "property": "relaxed structure and ground state", "method": {"name": "LAK", "program": "VASP 6.6.1", "in_general": "The crystal is relaxed with density functional theory in VASP, a plane-wave PAW code, using LAK, a meta-GGA functional, with spin. DFT starts from a learned potential's guess (PET-MAD or PET-OMat) where that lies near the starting structure, and from the starting structure too where the guess goes far. A few collinear magnetic orders are tried wherever a moment survives, and the relaxation keeps the starting symmetry unless such an order lowers it. All this is at 0 K, for perfectly ordered crystals, without zero-point energy, spin–orbit coupling, a Hubbard U or long-range dispersion forces. VASP gives the energies, forces and stresses, and our own optimiser moves the atoms and the cell, with the stress corrected for the finite cutoff."}, "values": {"volume_Å3_per_atom": 15.08, "density_g_per_cm3": 5.0, "formation_energy_eV_per_atom": -0.601, "band_gap_eV": 1.34, "least_direct_gap_eV": 1.61, "magnetic_order": "antiferromagnetic", "net_spin_moment_μB_per_formula_unit": 0.0, "largest_atomic_spin_moment_μB": 1.41}, "structure": {"cell": {"a": 3.531, "c": 5.585}, "sites": [["Ni", "2a", 0, 0, 0], ["S", "2c", "1/3", "2/3", 0.25]], "relaxed_in": "LAK", "starting_structure": "a measured one from the Crystallography Open Database", "before_relaxation": {"space_group": "P6_3/mmc", "cell": {"a": 3.439, "c": 5.351}, "sites": [["Ni", "2a", 0, 0, 0], ["S", "2c", "1/3", "2/3", 0.25]]}}, "measured": ["Measured at 300 K: a = 3.439 Å and c = 5.351 Å (Trahan et al., Physical Review B, 1970; COD 9009240). The relaxed volume is 10.0% larger."], "notes_on_the_results": {"notes": ["Relaxed NiS: space group P6_3/mmc, 4 atoms in the primitive cell, 15.08 Å³ per atom, 5.00 g/cm³", "Neighbours: Ni has 6 S at 2.47 Å and 2 Ni at 2.79 Å [NiS₆ octahedron]. S has 6 Ni at 2.47 Å.", "Formation energy: −0.601 eV per atom, from ferromagnetic fcc Ni (space group Fm-3m) and orthorhombic S₈ (space group Fddd).", "Magnetism: antiferromagnetic, with no net moment. Spins are opposed in all of the Ni–Ni pairs at 2.79 Å and in none at 3.53 Å. The spins form alternating (001) layers, 2.8 Å apart. The moments within atomic spheres, whose radii are about 0.4 of each atom's shortest bond and so grow with it, are Ni ±1.41 μB.", "This is the lowest state found from ten collinear starts. On the structure relaxed from parallel spins, rougher runs with fewer k-points give the states these energies in meV per Ni, by the share of Ni–Ni pairs that are opposed: this order (all at 2.84 Å, none at 3.56 Å, all at 4.56 Å and none at 6.17 Å), −217; half at 2.84 Å, none at 3.56 Å, half at 4.56 Å and none at 6.17 Å, −135; all at 2.84 Å, 2/3 at 3.56 Å, 1/3 at 4.56 Å and 2/3 at 6.17 Å, −109; none at 2.84 Å, 2/3 at 3.56 Å, 2/3 at 4.56 Å and 1/3 at 6.17 Å, −109; parallel, 0. With each relaxed and with the full k-points, this state lies 229 meV per Ni below parallel spins. The list leaves out further states, from −109 up.", "Band gap (LAK): 1.34 eV, indirect, from A to a point near k = (0.24, 0, 0.41). The least direct gap is 1.61 eV, at a point near k = (0.19, 0, 0.45). Here k is in the reciprocal axes of the conventional cell."]}, "run_times": {"this_calculation": ["VASP, LAK single point, 15 runs: from 47 s (4 atoms, 196 k-points, light settings) to 17 min (16 atoms, 48 k-points, spin-polarised, light settings) on 4 vCPUs (AMD EPYC), summing to 83 min.", "The learned potential PET-OMat, finite-difference Hessian to precondition DFT's relaxation, 4 runs (4 atoms): 9 to 11 s each on 4 vCPUs (AMD EPYC), summing to 40 s.", "VASP, LAK relaxation, 3 runs (4 atoms, spin-polarised): from 4.6 min (196 k-points, 3 steps) to 11 min (486 k-points, 6 steps) on 4 vCPUs (AMD EPYC), summing to 21 min.", "VASP, LAK relaxation (4 atoms, 486 k-points, spin-polarised, 3 steps): 2.8 min on 16 vCPUs (Intel Xeon).", "VASP, LAK single point with band energies (4 atoms, 486 k-points, bands at 207 k-points, spin-polarised): 3.5 min on 16 vCPUs (Intel Xeon).", "Together these used 8.6 vCPU-hours."]}}